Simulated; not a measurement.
{"material": "amorphous SiO₂/largely crystalline HfO₂ with an oxide layer of 75% Ge and 25% Nb", "family": "dipole layers between amorphous silica and largely crystalline hafnia", "design": {"dopant": "Nb", "codopant": "Ge", "share": 75}, "added_cations_1e14_per_cm2": {"Ge": 5.44, "Nb": 1.81}, "method": "Learned potentials made this structure. NEP89 quenched the two films, and PET-MAD relaxed them, and then, with every mass set to 25 u, melted the middle of the stack at 5000 K, held it at 3200 K for 4.5 ps, cooled it to 1400 K in 9 ps and then to 100 K, and relaxed it. r²SCAN at 500 eV (PAW, Γ point, dipole correction) then relaxed it for up to 12 steps, towards 0.12 eV/Å. Atoms tagged 0 stayed where the potentials put them, and those tagged 2 moved as one body. The undoped stacks' and crystalline oxides' values were calculated beforehand in the DFT code, with the same PAW files. A threshold shift is the vacuum step of a blank, which is the same stack with a layer of HfO₂, less this stack's.", "check_against_measurements": "This method missed its check: for six elements, differences between mean shifts were 0.32 V off, where 0.25 was allowed and predicting no change gives 0.44. That supports a large change's direction, and not its size. The other quantities are unchecked. No measured shift was compared for Ge. No measured shift was compared for Nb.", "limits": "There is no silicon channel, gate metal or fixed charge, and the layer was put at the interface by hand. The potentials have no explicit long-range electrostatics. PET-MAD's energies favour large dipoles more than r²SCAN's do, so it probably exaggerates differences between layers. The slab's free faces can set its gap. The melt's height is fixed by an assumed volume for each oxide, which the added thickness mostly repeats.", "note": "This is one small glass. Its step scatters from glass to glass by 0.6 to 1.2 V, depending on the layer, so only the mean of many is a prediction. A state's shares are as the DFT code divides it among the atoms, and another division would give other shares.", "zero_of_the_shifts": "The blank only adds HfO₂ to HfO₂, which should shift nothing, yet its vacuum step lies 0.26 ± 0.05 V from that of the stack with no layer, for an unknown cause. So the zero of these shifts is unsure by about that much, and those from the blank were mostly more negative than the measured ones. This layer's mean shift is negative from the blank and positive from the stack with no layer, so the calculation doesn't show which way it moves a threshold.", "threshold_shift_of_all_cells_V": {"mean": -0.084, "standard_error": 0.078, "cells": 128, "mean_from_the_stack_with_no_layer": 0.18}, "r2SCAN": {"vacuum_step_hafnia_less_silica_eV": -1.413, "slab_gap_eV": 4.144, "highest_filled_state_shares": {"O": 0.94, "Si": 0.0, "Hf": 0.05, "Ge": 0.0, "Nb": 0.0}, "lowest_empty_state_shares": {"O": 0.37, "Si": 0.01, "Hf": 0.1, "Ge": 0.09, "Nb": 0.42}, "threshold_shift_V": -0.264, "largest_force_left_eV_per_angstrom": 0.193, "dopants": {"Ge": {"effective_coordination_number": 4.08, "oxygen_bond_angstrom": 1.77, "share_of_its_oxygens_on_Si": 0.18, "share_of_its_oxygens_on_Hf": 0.64}, "Nb": {"effective_coordination_number": 4.3, "oxygen_bond_angstrom": 1.877, "share_of_its_oxygens_on_Si": 0.22, "share_of_its_oxygens_on_Hf": 0.56}}, "Si_O_Si_bridges": 45, "oxygens_on_one_Si": 6, "O_O_bonds": 0}, "structure_from_the_learned_potentials": {"cell_angstrom": [10.5, 10.5, 29.0], "elements": "O O O O Si O O Si Si Si O O Si O O O O Si Si O O O O O Si Si O Si O O O O O Si Si Si O Si Si Si Si O O O O O O Si O O O O O O O O O O Si Si Si O O Si O O Si O O O Si O O O Hf O O Hf O O O Hf O O Hf O Hf Hf O O O O Hf Hf Hf O O O Hf Hf O O O O O O O Hf Hf Hf Hf O O Hf Hf O O O O Hf O O Hf Hf O Hf O Hf O O O Hf O O O O O O Hf O O O O O Ge Ge Nb Ge O O Ge O O O O O Ge O O O Ge O O O O Nb O O O", "tags": "0100101111100111011011101001101010000000011100100110101000010000011011102121121212222122211211122112222222111111122211111211211212121212222212111111111111111111111111111", "positions_angstrom": [[6.782, 2.084, 7.285], [8.299, 8.696, 10.487], [2.41, 1.189, 8.083], [6.141, 0.869, 5.046], [2.066, 4.88, 11.927], [6.708, 7.78, 6.314], [4.92, 8.115, 11.526], [10.151, 0.75, 11.343], [10.446, 5.189, 9.605], [5.498, 9.345, 12.458], [2.619, 3.345, 11.929], [4.824, 8.987, 5.167], [7.979, 6.825, 6.732], [5.113, 2.689, 11.653], [4.743, 6.006, 9.83], [10.023, 6.709, 10.016], [10.348, 5.186, 7.968], [2.295, 0.435, 9.556], [8.575, 7.333, 9.646], [9.706, 1.882, 7.688], [1.073, 0.533, 10.638], [0.372, 4.925, 18.594], [7.534, 6.216, 10.23], [5.014, 4.557, 7.483], [6.208, 1.639, 11.102], [10.426, 5.354, 6.352], [1.465, 5.712, 5.9], [8.923, 3.278, 11.503], [2.224, 9.376, 9.078], [2.702, 5.34, 8.178], [9.442, 3.999, 10.133], [10.083, 3.88, 5.796], [10.06, 2.225, 12.043], [9.359, 0.531, 8.522], [7.016, 2.098, 5.673], [4.957, 0.007, 5.774], [5.346, 5.989, 5.224], [6.513, 0.741, 8.142], [1.21, 9.049, 7.806], [5.143, 7.518, 5.834], [9.977, 2.309, 6.142], [6.697, 8.262, 15.577], [9.562, 10.015, 12.271], [9.872, 6.639, 15.428], [9.336, 6.486, 5.857], [7.905, 10.429, 8.161], [3.428, 1.132, 10.464], [2.366, 6.455, 7.051], [0.948, 1.643, 5.807], [5.849, 0.222, 11.727], [6.063, 1.338, 9.538], [7.331, 5.355, 6.921], [8.531, 4.513, 12.513], [8.602, 1.874, 5.333], [3.809, 3.538, 9.574], [1.222, 7.476, 7.596], [6.362, 3.542, 5.272], [3.753, 7.246, 6.697], [2.174, 0.802, 6.487], [4.734, 6.489, 11.4], [5.979, 4.816, 6.202], [10.334, 9.829, 8.081], [5.356, 10.391, 7.372], [4.13, 4.898, 8.799], [1.809, 9.721, 6.458], [3.306, 5.955, 11.999], [3.684, 2.672, 10.921], [3.577, 0.885, 5.666], [9.191, 0.88, 10.058], [5.952, 5.855, 12.321], [8.445, 8.792, 12.127], [8.545, 7.534, 8.052], [7.696, 5.545, 22.128], [3.975, 4.306, 17.907], [2.444, 6.664, 22.424], [2.417, 7.113, 20.204], [5.987, 8.603, 18.135], [9.446, 1.412, 22.426], [1.006, 10.053, 19.144], [7.694, 8.071, 21.936], [1.122, 5.063, 13.246], [4.194, 4.08, 23.524], [4.186, 2.824, 21.941], [5.945, 8.037, 23.887], [2.444, 1.415, 22.426], [8.09, 6.503, 18.352], [5.947, 6.663, 22.419], [4.194, 9.33, 23.522], [2.447, 5.23, 23.954], [5.81, 1.727, 20.326], [1.511, 0.126, 14.075], [0.692, 8.07, 21.938], [7.551, 8.121, 19.691], [2.421, 0.681, 18.22], [4.124, 3.073, 19.732], [5.948, 5.229, 23.948], [0.693, 2.821, 21.943], [4.26, 1.671, 18.295], [5.608, 0.171, 18.895], [5.946, 1.413, 22.424], [9.446, 2.785, 23.896], [2.442, 8.037, 23.894], [5.945, 10.477, 23.951], [2.446, 10.479, 23.952], [4.194, 0.298, 22.132], [7.694, 2.821, 21.94], [5.964, 5.955, 16.598], [7.699, 2.552, 19.719], [9.642, 0.4, 18.508], [0.667, 3.164, 19.811], [4.373, 8.002, 19.813], [5.982, 9.414, 20.375], [7.56, 0.612, 18.883], [0.695, 9.326, 23.523], [7.696, 9.325, 23.521], [9.446, 10.476, 23.952], [9.451, 1.575, 14.695], [0.833, 1.986, 18.232], [5.998, 6.836, 20.311], [10.494, 8.224, 16.424], [9.586, 6.832, 20.333], [7.696, 0.296, 22.134], [2.38, 5.723, 18.249], [8.198, 2.494, 15.993], [9.444, 8.034, 23.89], [0.604, 8.281, 19.896], [8.759, 2.412, 17.85], [7.697, 4.079, 23.521], [6.225, 3.86, 18.996], [9.444, 5.228, 23.95], [6.432, 3.376, 16.241], [0.696, 4.077, 23.527], [2.49, 1.785, 20.207], [5.944, 2.788, 23.892], [0.848, 7.422, 18.064], [0.696, 0.294, 22.133], [0.697, 5.543, 22.134], [2.444, 2.788, 23.898], [9.447, 6.662, 22.421], [4.186, 8.073, 21.938], [3.685, 9.767, 19.091], [4.194, 5.547, 22.133], [8.759, 9.132, 17.402], [9.268, 9.286, 19.863], [10.499, 0.262, 14.892], [5.669, 4.442, 17.374], [0.403, 5.162, 15.054], [7.807, 9.52, 15.903], [1.294, 5.01, 10.498], [9.653, 3.957, 15.547], [9.305, 5.558, 19.101], [4.088, 8.146, 15.756], [3.13, 0.154, 16.371], [7.243, 0.642, 16.047], [2.442, 4.308, 19.81], [3.953, 6.992, 18.093], [7.674, 5.953, 11.983], [9.077, 4.087, 20.024], [7.594, 2.372, 11.415], [7.039, 9.013, 12.919], [5.43, 7.604, 16.721], [9.311, 9.325, 14.869], [8.749, 7.237, 12.592], [0.347, 10.435, 16.664], [4.357, 9.664, 13.564], [3.014, 9.494, 14.957], [1.761, 5.272, 16.309], [1.556, 8.307, 15.253], [9.588, 1.614, 20.262]]}, "structure_after_r2SCAN": {"cell_angstrom": [10.5, 10.5, 29.0], "elements": "O O O O Si O O Si Si Si O O Si O O O O Si Si O O O O O Si Si O Si O O O O O Si Si Si O Si Si Si Si O O O O O O Si O O O O O O O O O O Si Si Si O O Si O O Si O O O Si O O O Hf O O Hf O O O Hf O O Hf O Hf Hf O O O O Hf Hf Hf O O O Hf Hf O O O O O O O Hf Hf Hf Hf O O Hf Hf O O O O Hf O O Hf Hf O Hf O Hf O O O Hf O O O O O O Hf O O O O O Ge Ge Nb Ge O O Ge O O O O O Ge O O O Ge O O O O Nb O O O", "tags": "0100101111100111011011101001101010000000011100100110101000010000011011102121121212222122211211122112222222111111122211111211211212121212222212111111111111111111111111111", "positions_angstrom": [[6.782, 2.084, 7.285], [8.383, 8.664, 10.474], [2.41, 1.189, 8.083], [6.141, 0.869, 5.046], [2.184, 4.832, 11.901], [6.708, 7.78, 6.314], [5.07, 8.071, 11.46], [10.212, 0.711, 11.349], [10.504, 5.168, 9.605], [5.656, 9.276, 12.412], [2.672, 3.279, 11.89], [4.824, 8.987, 5.167], [7.979, 6.825, 6.732], [5.159, 2.649, 11.646], [4.808, 5.991, 9.795], [10.088, 6.691, 9.996], [10.348, 5.186, 7.968], [2.33, 0.418, 9.542], [8.631, 7.299, 9.635], [9.706, 1.882, 7.688], [1.133, 0.544, 10.636], [1.162, 4.553, 18.589], [7.612, 6.173, 10.234], [5.014, 4.557, 7.483], [6.267, 1.614, 11.101], [10.426, 5.354, 6.352], [1.465, 5.712, 5.9], [8.989, 3.24, 11.499], [2.238, 9.363, 9.067], [2.702, 5.34, 8.178], [9.527, 3.955, 10.133], [10.083, 3.88, 5.796], [10.094, 2.173, 12.072], [9.359, 0.531, 8.522], [7.016, 2.098, 5.673], [4.957, 0.007, 5.774], [5.346, 5.989, 5.224], [6.513, 0.741, 8.142], [1.21, 9.049, 7.806], [5.143, 7.518, 5.834], [9.977, 2.309, 6.142], [7.07, 7.999, 15.492], [9.716, 9.923, 12.263], [10.349, 6.108, 15.678], [9.336, 6.486, 5.857], [7.905, 10.429, 8.161], [3.496, 1.086, 10.426], [2.366, 6.455, 7.051], [0.948, 1.643, 5.807], [5.931, 0.189, 11.721], [6.079, 1.339, 9.538], [7.331, 5.355, 6.921], [8.609, 4.469, 12.508], [8.602, 1.874, 5.333], [3.84, 3.528, 9.565], [1.222, 7.476, 7.596], [6.362, 3.542, 5.272], [3.753, 7.246, 6.697], [2.174, 0.802, 6.487], [4.847, 6.45, 11.369], [5.979, 4.816, 6.202], [10.334, 9.829, 8.081], [5.356, 10.391, 7.372], [4.13, 4.898, 8.799], [1.809, 9.721, 6.458], [3.426, 5.899, 11.964], [3.746, 2.623, 10.886], [3.577, 0.885, 5.666], [9.238, 0.846, 10.073], [6.046, 5.82, 12.313], [8.578, 8.729, 12.105], [8.545, 7.534, 8.052], [8.537, 5.228, 22.115], [4.746, 4.005, 17.906], [3.285, 6.347, 22.412], [3.243, 6.796, 20.184], [6.606, 8.245, 18.038], [10.287, 1.096, 22.413], [1.843, 9.672, 19.069], [8.535, 7.754, 21.923], [1.349, 4.977, 13.289], [5.035, 3.764, 23.512], [5.027, 2.507, 21.929], [6.786, 7.72, 23.875], [3.285, 1.098, 22.413], [8.867, 6.063, 18.326], [6.787, 6.346, 22.407], [5.035, 9.013, 23.51], [3.288, 4.913, 23.942], [6.606, 1.428, 20.293], [1.793, -0.22, 14.105], [1.532, 7.754, 21.926], [8.382, 7.792, 19.604], [3.271, 0.392, 18.328], [4.976, 2.758, 19.713], [6.789, 4.912, 23.935], [1.534, 2.504, 21.93], [5.11, 1.384, 18.23], [6.516, -0.122, 18.684], [6.787, 1.096, 22.412], [10.286, 2.469, 23.883], [3.283, 7.72, 23.881], [6.786, 10.16, 23.938], [3.287, 10.162, 23.939], [5.035, -0.019, 22.119], [8.535, 2.504, 21.927], [6.58, 5.669, 16.5], [8.494, 2.257, 19.76], [10.443, 0.09, 18.594], [1.48, 2.839, 19.824], [5.217, 7.718, 19.775], [6.871, 9.079, 20.216], [8.438, 0.304, 19.104], [1.536, 9.009, 23.51], [8.536, 9.008, 23.508], [10.287, 10.159, 23.94], [9.553, 0.988, 14.629], [1.617, 1.625, 18.265], [6.815, 6.521, 20.275], [10.919, 7.778, 16.542], [10.404, 6.489, 20.313], [8.536, -0.021, 22.121], [3.121, 5.357, 18.225], [8.79, 2.093, 16.085], [10.285, 7.717, 23.878], [1.446, 7.928, 19.877], [9.484, 2.08, 17.882], [8.538, 3.762, 23.508], [7.03, 3.554, 18.931], [10.285, 4.911, 23.937], [7.116, 3.089, 16.168], [1.536, 3.761, 23.514], [3.337, 1.475, 20.211], [6.785, 2.472, 23.88], [1.52, 7.049, 18.054], [1.536, -0.022, 22.12], [1.538, 5.226, 22.121], [3.285, 2.471, 23.885], [10.288, 6.345, 22.408], [5.027, 7.756, 21.925], [4.562, 9.522, 19.124], [5.035, 5.23, 22.12], [9.19, 8.59, 17.567], [10.131, 8.929, 19.861], [10.771, -0.194, 14.889], [6.417, 4.17, 17.333], [0.973, 4.756, 15.163], [8.222, 9.097, 16.111], [1.351, 5.01, 10.516], [10.37, 3.365, 15.535], [10.106, 5.197, 19.115], [4.485, 7.857, 15.732], [3.527, -0.133, 16.388], [7.617, 0.187, 16.615], [3.25, 3.982, 19.81], [4.63, 6.71, 18.041], [7.769, 5.913, 11.989], [9.917, 3.752, 20.078], [7.646, 2.356, 11.397], [7.186, 8.985, 12.89], [5.877, 7.272, 16.661], [9.637, 8.856, 14.978], [8.87, 7.179, 12.57], [0.59, 10.096, 16.661], [4.555, 9.509, 13.566], [3.342, 9.18, 15.007], [2.441, 4.891, 16.291], [1.892, 7.969, 15.283], [10.444, 1.324, 20.29]]}, "run_times": ["melt and quench of 2 cells with the learned potential PET-MAD, 64 runs (169 atoms): 3,325 to 6,371 s each on 4 vCPUs (AMD EPYC, Intel Xeon).", "r²SCAN relaxation, 128 runs (169 atoms): 109 to 1,990 s each on 16 vCPUs (AMD EPYC, Intel Xeon).", "HSE06 single point, 4 runs (169 atoms): 419 to 728 s each on 16 vCPUs (AMD EPYC, Intel Xeon)."]}